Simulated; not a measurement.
{"formula": "LiGaRh4O8", "space_group": "F-43m", "property": "quasiparticle band gap", "method": {"name": "G₀W₀ from r²SCAN with the DFT code's correction for the incomplete basis, without phonons or spin–orbit coupling, but for the values that name the coupling", "program": "The DFT code, with the basis correction from", "known_error": "In our tests on 13 compounds of Ru, Pd, Os, Ir or Pt, G₀W₀ from r²SCAN with the basis correction and the self-energy's diagonal alone missed 8 measured band gaps by 0.1 eV on average (by 13% in the median) and by 0.3 at worst, and was too wide in 5 and too narrow in 3. It lay from 0.12 eV below to 0.54 eV above the 5 measured optical gaps, which excitons can lower, and differed from them by 10% in the median. Spin–orbit coupling was included in those tests. No compound of Rh was in those tests. No compound in those tests contains O, or has a measured gap over 2 eV, so the error may be larger here."}, "notes": ["For the gap with spin–orbit coupling, each band edge is moved as the coupling moves it in r²SCAN.", "Excitons absorb light below this gap: by some tens of meV in a covalent semiconductor, by up to several tenths of an eV in an oxide, and by 1 to 4 eV where molecular ions or separate groups, such as NO₂⁻ or VO₄³⁻, hold them."], "caution": "Some of these results are doubtful; see the notes after them.", "structure": {"cell": {"a": 8.472}, "sites": [["Li", "4a", 0, 0, 0], ["Ga", "4c", 0.25, 0.25, 0.25], ["Rh", "16e", 0.6269, 0.6269, 0.6269], ["O", "16e", 0.3792, 0.3792, 0.3792], ["O", "16e", 0.8637, 0.8637, 0.8637]], "relaxed_in": "r²SCAN", "starting_structure": "a calculated one from the Materials Cloud three-dimensional crystals database, as copied in the data set Massive Atomic Diversity"}, "values": {"band_gap_eV": 2.4, "gap_type": "direct, or nearly so", "valence_top_at": "X", "conduction_bottom_at": "X", "least_direct_gap_eV": 2.4, "numerical_error_eV": 0.26, "quasiparticle_weight_at_valence_top": 0.72, "quasiparticle_weight_at_conduction_bottom": 0.76, "gap_between_the_same_states_in_r²SCAN_eV": 1.22, "gap_between_the_same_states_with_bare_exchange_eV": null, "band_gap_with_spin_orbit_eV": 2.38, "least_direct_gap_with_spin_orbit_eV": 2.38}, "ground_state": {"method": "r²SCAN", "program": "dft", "energy_above_hull_meV_per_atom": 11, "band_gap_eV": 1.22, "magnetic_order": "none"}, "notes_on_the_results": {"notes": ["Other k-points, in another valley or along a flat band, lie so near an edge in energy that whether the gap is direct is too close to tell. Taken at face value, the valence band is 0.04 eV lower at W than at X.", "On 125 k-points, with the screening and the empty bands cut off at 100 eV, G₀W₀'s gap is an unconverged 2.11 eV between the final edge states. Extrapolating the mesh, from 64 and 125 points, changes that by 0.00 eV. The DFT code's own correction for the incomplete basis, taken from two further runs on that finer mesh, one without it and one with it and with the program's own choice of bands and screening cutoff, changes it by +0.28 eV. An edge lies between the mesh's points, where the correction is interpolated. The numerical error is about ±0.26 eV, mostly from the basis. The basis's share of that error isn't measured for this crystal, but is taken as 40% of the correction, and at least 0.25 eV.", "An edge lies at a k-point that only the coarser mesh has, so the gap with bare exchange isn't given.", "The compact d levels of Rh converge very slowly with the basis in GW, so where they form a band edge, the gap rests on the DFT code's correction for that basis, and may be off by a few tenths of an eV. Its accuracy isn't established for Rh, where the error may be larger.", "Spin–orbit coupling changes r²SCAN's gap by under 0.02 eV.", "As is usual, this G₀W₀ takes only the self-energy's diagonal, and linearises the quasiparticle equation. The weights Z are from the runs without the basis correction.", "The DFT code gives the quasiparticle levels and their correction for the basis, and our own scripts extrapolate them in k-points and interpolate them onto a denser mesh of k-points."]}, "run_times": {"this_property": ["G₀W₀@r²SCAN quasiparticle energies with their ground state (14 atoms, 4×4×4 k-mesh, 411 bands, 100 eV screening cutoff): 73 s on 4 vCPUs (Intel Xeon).", "G₀W₀@r²SCAN quasiparticle energies with their ground state (14 atoms, 5×5×5 k-mesh, 411 bands, 100 eV screening cutoff): 22 s on 16 vCPUs (AMD EPYC).", "r²SCAN single point with band energies (14 atoms, 4×4×4 k-mesh, bands at 13 k-points): 10 s on 4 vCPUs (Intel Xeon).", "G₀W₀@r²SCAN quasiparticle energies without the basis correction, with their ground state (14 atoms, 5×5×5 k-mesh, 411 bands, 100 eV screening cutoff): 1.7 min on 4 vCPUs (Intel Xeon).", "G₀W₀@r²SCAN quasiparticle energies with the basis correction, with their ground state (14 atoms, 5×5×5 k-mesh, 290 bands, 100 eV screening cutoff): 2.0 min on 4 vCPUs (Intel Xeon).", "r²SCAN+SOC single point with band energies (14 atoms, 4×4×4 k-mesh, with a search for the band edges over many further k-points): 6 s on 16 vCPUs (AMD EPYC).", "Together these used 28 vCPU-minutes."]}}